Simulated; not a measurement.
{"formula": "Rb2Au2SeS", "space_group": "Amm2", "property": "Bader charges", "method": {"name": "r²SCAN+rVV10, with Bader's analysis of the density", "program": "our DFT code", "known_error": "In our tests on over 100 crystals, our DFT code's and VASP's mean charges of an element differed by 0.01 e in the median, and by about 0.3 e at most, in perchlorates, where our DFT code's match a calculation with all the electrons."}, "notes": ["A Bader charge is not an oxidation state: in a salt it's usually smaller, and in an alloy it also counts how the atoms share the space.", "Our own script averages the atoms' charges, and gives any maximum of the density on a bond between two like atoms of a non-metal or metalloid to those atoms.", "The values leave out spin–orbit coupling.", "The remaining notes are on the crystal's structure and ground state.", "The gap in r²SCAN+rVV10 is typically 20 to 30% too narrow, by our tests.", "With spin–orbit coupling a gap in r²SCAN+rVV10 is usually too narrow, so it needn't be nearer the real one than the gap without."], "values": {"mean_charges_e": {"Rb": 0.81, "Au": -0.12, "Se": -0.64, "S": -0.75}, "mean_basin_volumes_Å3": {"Rb": 27.2, "Au": 31.3, "Se": 33.2, "S": 30.2}}, "structure": {"cell": {"a": 6.601, "b": 6.64, "c": 8.231}, "sites": [["Rb", "2a", 0, 0, 0], ["Rb", "2b", 0.5, 0, 0.2557], ["Au", "4c", 0.2567, 0, 0.6341], ["Se", "2a", 0, 0, 0.4219], ["S", "2b", 0.5, 0, 0.8374]], "relaxed_in": "r²SCAN+rVV10", "starting_structure": "a calculated one from the Open Quantum Materials Database"}, "ground_state": {"method": "r²SCAN+rVV10", "program": "our DFT code", "energy_above_hull_meV_per_atom": 2, "magnetic_order": "none"}, "run_times": {"this_property": ["Our DFT code, r²SCAN+rVV10 single point with Bader charges (6 atoms, 192 k-points): 26 s on 4 vCPUs (Intel Xeon)."]}}